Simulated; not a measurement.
{"formula": "GdSn3", "space_group": "Pm-3m", "property": "altermagnetism and spin splitting", "method": {"name": "r²SCAN", "program": "dft", "known_error": "Its classing of a given order agreed with a second analysis for all 137 antiferromagnets in our tests, so it is as sure as the calculated order and structure."}, "notes": ["The values leave out spin–orbit coupling.", "The remaining notes are on the crystal's structure and ground state.", "r²SCAN puts grey tin, the reference for Sn, about 0.1 eV per atom too far below white tin, the metal (against the real difference in Mehl et al., arXiv:2010.07168). So a metal's formation energy can be about 0.1 eV too high for each Sn atom, as our fit to measured intermetallics also finds, with a wide scatter. That changes its energy above the hull only where elemental Sn is a competing phase.", "r²SCAN can choose the wrong magnetic order in a metal."], "structure": {"cell": {"a": 4.704}, "sites": [["Gd", "1a", 0, 0, 0], ["Sn", "3c", 0, 0.5, 0.5]], "relaxed_in": "r²SCAN", "starting_structure": "a measured one from the Crystallography Open Database"}, "values": {"is_altermagnet": false, "largest_spin_moment_within_a_sphere_μB": 7.13}, "ground_state": {"method": "r²SCAN", "program": "dft", "energy_above_hull_meV_per_atom": 46, "magnetic_order": "antiferromagnetic"}, "notes_on_the_results": {"notes": ["In the calculated order, spins are opposed in 1/3 of the Gd–Gd pairs at 4.70 Å and in 2/3 at 6.65 Å. The real crystal's pattern can be another.", "It isn't an altermagnet, since a translation takes one spin's atoms to the other's, which makes the two spins' bands the same at every k-point. None of the orders that were searched is one."]}}